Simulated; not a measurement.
{"formula": "Y4Pd3Ge", "space_group": "Pmm2", "property": "electric field gradients and quadrupole couplings", "method": {"name": "r²SCAN", "program": "our DFT code", "known_error": "In our tests on 74 crystals, 83 quadrupole couplings of various elements lay typically 10% from the measured ones, and within 25% four times in five, though small ones can be far off."}, "notes": ["The gradients are for atoms at rest. Vzz is the tensor's principal value of largest size. A coupling is the size of eQVzz/h, for the isotope's tabulated quadrupole moment Q (Stone, IAEA, INDC(NDS)-0833, 2021). A site's number counts its element's sites in the structure's order."], "caution": "Some of these results are doubtful; see the notes after them.", "values": {"sites": {"Y1": {"Vzz_1e21_V_per_m2": 2.62, "asymmetry": 0.59}, "Y2": {"Vzz_1e21_V_per_m2": -2.35, "asymmetry": 0.43}, "Y3": {"Vzz_1e21_V_per_m2": 0.95, "asymmetry": 0.64}, "Y4": {"Vzz_1e21_V_per_m2": 1.06, "asymmetry": 0.79}, "Pd1": {"Vzz_1e21_V_per_m2": 3.83, "asymmetry": 0.01, "isotope": "105Pd", "quadrupole_coupling_size_MHz": 61.1, "highest_NQR_line_MHz": 18.3}, "Pd2": {"Vzz_1e21_V_per_m2": 4.64, "asymmetry": 0.58, "isotope": "105Pd", "quadrupole_coupling_size_MHz": 74.0, "highest_NQR_line_MHz": 21.0}, "Pd3": {"Vzz_1e21_V_per_m2": 7.12, "asymmetry": 0.27, "isotope": "105Pd", "quadrupole_coupling_size_MHz": 114, "highest_NQR_line_MHz": 33.6}, "Ge": {"Vzz_1e21_V_per_m2": -2.98, "asymmetry": 0.22, "Vzz_axis": "along a", "isotope": "73Ge", "quadrupole_coupling_size_MHz": 14.1, "highest_NQR_line_MHz": 2.34}}}, "structure": {"cell": {"a": 3.902, "b": 4.343, "c": 10.699}, "sites": [["Y", "1a", 0, 0, 0], ["Y", "1b", 0, 0.5, 0.2773], ["Y", "1c", 0.5, 0, 0.498], ["Y", "1d", 0.5, 0.5, 0.7749], ["Pd", "1a", 0, 0, 0.7217], ["Pd", "1b", 0, 0.5, 0.5534], ["Pd", "1c", 0.5, 0, 0.2185], ["Ge", "1d", 0.5, 0.5, 0.0546]], "relaxed_in": "r²SCAN", "starting_structure": "a calculated one from the Alexandria database"}, "ground_state": {"method": "r²SCAN", "program": "our DFT code", "energy_above_hull_meV_per_atom": 24, "magnetic_order": "none"}, "notes_on_the_results": {"notes": ["By Löwdin's projections, Ge's p orbital along the axis of Vzz holds 1.11 electrons, and the two across it 1.12 each on average. These counts move charge from anions to cations, so they compare only between sites with like neighbours, and to about 0.03 electron. In our tests an imbalance of under 0.2 electron followed the gradient poorly.", "The gradient at Pd1, Pd2 and Pd3 is what is left of large parts that cancel. In our repeats of gradients over 0.3 × 10²¹ V/m² that passed our other checks, our DFT code's and VASP's sizes differed by over a quarter at 3 of 36 sites of Pd and 12 of 55 of Pt.", "At Y1, Y2, Y3, Y4, Pd1, Pd2 and Pd3, a coarser mesh of k-points may change the gradient by up to a quarter, or by 0.04 × 10²¹ V/m² where it is small."]}, "run_times": {"this_property": ["Our DFT code, r²SCAN single point with electric field gradients, 2 runs (8 atoms): 18 s (1,080 k-points) and 37 s (2,244 k-points) on 16 vCPUs (AMD EPYC).", "Our DFT code, r²SCAN single point (8 atoms, 528 k-points): 52 s on 4 vCPUs (AMD EPYC).", "Together these used 18 vCPU-minutes."]}}